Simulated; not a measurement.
{"formula": "CaAl2O4", "space_group": "P2_1/m", "property": "elastic stiffness", "method": {"name": "r²SCAN, from the stresses under strains of about 1% with the atoms relaxed, at 0 K", "program": "dft", "known_error": "In our tests of r²SCAN on semiconductors and insulators without moments, the bulk modulus was typically 6% from the measured one (167 crystals), and the shear modulus 4%, mostly too high (57)."}, "notes": ["The constants are the independent ones, in Voigt's notation, with x along a and y in the plane of a and b.", "The first three moduli are a polycrystal's, as Hill's means of Reuss's and Voigt's bounds, and they give the sound speeds and the Debye temperature. The hydrostatic bulk modulus is a single crystal's, in the limit of zero pressure. The minimum conductivity is Cahill's estimate of what vibrations alone would carry in the same solid fully disordered, at high temperature, and isn't the crystal's.", "An elastically stable crystal can still have unstable vibrations.", "The remaining notes are on the crystal's structure and ground state.", "The gap in r²SCAN is typically 20 to 30% too narrow, by our tests."], "values": {"bulk_modulus_GPa": 169, "shear_modulus_GPa": 100, "young_modulus_GPa": 251, "poisson_ratio": 0.25, "elastically_stable": true, "elastic_constants_GPa": {"C11": 435, "C12": 92.0, "C13": 42.6, "C22": 286, "C23": 110, "C33": 318, "C44": 82.5, "C55": 56.1, "C66": 136, "C15": 2.0, "C25": -2.0, "C35": 1.9, "C46": 0.3}, "density_g_per_cm3": 3.63, "hydrostatic_bulk_modulus_GPa": 168, "bulk_modulus_bounds_GPa": [168, 170], "shear_modulus_bounds_GPa": [92.4, 108], "universal_anisotropy_index": 0.85, "bulk_over_shear_modulus": 1.69, "young_moduli_along_x_y_z_GPa": [405, 234, 275], "linear_compressibilities_along_x_y_z_per_TPa": [1.63, 2.13, 2.19], "longitudinal_sound_speed_km_per_s": 9.13, "transverse_sound_speed_km_per_s": 5.25, "mean_sound_speed_km_per_s": 5.83, "debye_temperature_K": 797, "minimum_lattice_thermal_conductivity_W_per_m_K": 2.3}, "measured": ["Measured on CaAl2O4 (P21/c): density 2.981 g/cm³ (298 K).", "Measured on CaAl2O4 (monoclinic, P21/c): density 2982 kg/m³.", "Measured on CaAl2O4 (monoclinic, P21/c): density 2.98 g/cm³ (298 K)."], "structure": {"cell": {"a": 5.559, "b": 3.761, "c": 7.052, "beta": 101.4}, "sites": [["Ca", "2e", 0.2313, 0.25, 0.4282], ["Al", "2e", 0.3464, 0.25, 0.8712], ["Al", "2e", 0.8442, 0.25, 0.8877], ["O", "2e", 0.0424, 0.25, 0.6969], ["O", "2e", 0.1433, 0.25, 0.0746], ["O", "2e", 0.5568, 0.25, 0.6934], ["O", "2e", 0.6421, 0.25, 0.0715]], "relaxed_in": "r²SCAN", "starting_structure": "a calculated one from the Materials Project"}, "ground_state": {"method": "r²SCAN", "program": "dft", "energy_above_hull_meV_per_atom": 0, "magnetic_order": "none"}, "run_times": {"this_property": ["r²SCAN relaxation in a fixed cell for the elastic constants, 9 runs (14 atoms, 120 k-points): from 4 s (2 steps) to 22 s (5 steps) on 16 vCPUs (AMD EPYC), summing to 1.8 min."]}}